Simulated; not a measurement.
{"formula": "Nb12Sn3Sb", "space_group": "Pmmm", "property": "Mössbauer parameters", "of": {"nucleus": "119Sn"}, "method": {"name": "r²SCAN", "program": "dft", "known_error": "In our tests its isomer shifts missed 27 measured ones by 0.12 mm/s on average, and its splittings were typically a quarter off, and too large for tin(II)."}, "notes": ["The parameters are for atoms at rest. Velocities are for the γ ray of 23.87 keV. The splitting has the sign of eQVzz, for the excited level's tabulated quadrupole moment Q of −132 mb (Stone, IAEA, INDC(NDS)-0833, 2021). A site's number counts its element's sites in the structure's order.", "The isomer shift is against CaSnO₃ or SnO₂, from the density at the nucleus by a straight line that is fitted to the measured shifts of 27 sites. How well it ranks similar crystals hasn't been tested.", "Spin–orbit coupling is left out, which can move the gradients at and beside Sn and Sb. In our tests it moved some heavy elements' by next to nothing, and Bi's in Bi₂Se₃ by over half."], "structure": {"cell": {"a": 5.296, "b": 5.288, "c": 10.623}, "sites": [["Nb", "2m", 0, 0.2502, 0], ["Nb", "2n", 0, 0.2516, 0.5], ["Nb", "2s", 0.5, 0, 0.1244], ["Nb", "2s", 0.5, 0, 0.3759], ["Nb", "4x", 0.2538, 0.5, 0.251], ["Sn", "1f", 0.5, 0.5, 0], ["Sn", "2q", 0, 0, 0.25], ["Sb", "1h", 0.5, 0.5, 0.5]], "relaxed_in": "r²SCAN", "starting_structure": "a calculated one from the Materials Project"}, "values": {"sites": {"Sn1": {"isomer_shift_mm_per_s": 1.39, "quadrupole_splitting_mm_per_s": -0.06, "Vzz_1e21_V_per_m2": 0.67, "asymmetry": 0.75, "Vzz_axis": "along c"}, "Sn2": {"isomer_shift_mm_per_s": 1.39, "quadrupole_splitting_mm_per_s": -0.02, "Vzz_1e21_V_per_m2": 0.26, "asymmetry": 0.38, "Vzz_axis": "along c"}}, "mean_isomer_shift_mm_per_s": 1.39}, "ground_state": {"method": "r²SCAN", "program": "dft", "energy_above_hull_meV_per_atom": 1, "magnetic_order": "none"}, "notes_on_the_results": {"notes": ["By Löwdin's projections, Sn1's valence shell holds 1.18 s and 3.01 p electrons, of which the p orbital along the axis of Vzz holds 1.00 electrons, and the two across it 1.01 each on average; Sn2's valence shell holds 1.19 s and 3.03 p electrons, of which the p orbital along the axis of Vzz holds 1.01 electrons, and the two across it 1.01 each on average. These counts move charge from anions to cations, so they compare only between sites with like neighbours, and to about 0.03 electron. In our tests an imbalance of under 0.2 electron followed the gradient poorly. In a few test crystals an s electron was worth about +3.6 mm/s of shift, and a p electron −0.4."]}, "run_times": {"this_property": ["r²SCAN single point with electric field gradients, 2 runs (16 atoms): 11 s (294 k-points) and 18 s (648 k-points) on 16 vCPUs (AMD EPYC).", "r²SCAN single point (16 atoms, 294 k-points): 19 s on 16 vCPUs (AMD EPYC).", "Together these used 13 vCPU-minutes."]}}